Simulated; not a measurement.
{"what": "Modifying a surface, as before an etch: added HF, on amorphous Si₂N₂O with 1.7 NH₂, 3.4 OH and 3.4 NH per nm²", "coverage": "8 HF molecules in the cell, which is 6.8 per nm²", "series": "The coverage changes, through 1, 2, 4, 6 and 8 in the cell.", "method": "Plane-wave PAW DFT in our DFT code, with a smooth cutoff centred on 570 eV, a Γ-centred 2×2 mesh, a dipole correction, and Gaussian smearing of 0.02 eV, extrapolated to zero. Slabs and gases were relaxed in r²SCAN+rVV10. RPBE, rev-vdW-DF2 and HSE06 are single points on the r²SCAN+rVV10 structures and lattice, and of those only rev-vdW-DF2 has dispersion. The cell keeps the untreated lattice, so a modified layer can be strained. Energies have no zero-point, thermal or spin–orbit terms, and none is a barrier. Each slab's energy had a search for lower electronic states, spin-polarised ones included (a lighter one in HSE06). Each gas is the lowest of a few shapes, in each functional's own lowest spin, which needn't be the measured ground state.", "starting_surface": "H₂₄N₃₈O₁₈Si₃₅, over 117.8 Å². The slab was cut from a glass that learned NEP potentials quenched from the melt, and that r²SCAN+rVV10 relaxed to zero stress. Its lower part is held, and the cut bonds there are capped with H. The learned PET-MAD-S 1.6 annealed both the glass and the slab's top, and r²SCAN+rVV10 then chose among several forms. This is one patch of 1.2 nm² of one glass, whose sites differ from each other and from other patches'. Its top has tetrahedra that share an edge, which may be unusually reactive.", "search": "Basin hopping with short anneals, on the learned potentials PET-MAD-XS and PET-MAD-S (1.6), which have no spin, tried 10,375 structures, with the added atoms on the surface, in its bonds and beneath it. From the lowest, 400 more were tried on another learned potential. The lowest structures at a neighbouring coverage (after a further search) and with other added elements were also tried here, first on a learned potential. The structure shown was missed by this coverage's own search, and found by a further search from a neighbouring coverage's lowest. The surface's own atoms could move, but none was added or lost. A structure didn't count if a molecule had come off (but for a hydride that hydrogen bonds hold), if two like added atoms had bonded, if one lay among the held atoms, or if it stood over 6 Å above the starting top. DFT calculated 24 of them and relaxed 18, with PET-MAD-S choosing the optimiser's steps. The lowest in this cell needn't be the real surface's form, nor one that it can reach.", "known_errors": "This surface's values haven't been checked against measurements. On elemental metals, r²SCAN+rVV10 overbound 14 measured adatoms by a mean 12% of their bonds (0.41 eV), and RPBE erred by 5%. Against nine measured enthalpies of reactions among main-group gases, the bare electronic energies were off by a mean 2% (0.16 eV) in r²SCAN+rVV10, 8% in RPBE, 5% in rev-vdW-DF2 and 2% in HSE06. Against four of tungsten's fluorides, which also lack spin–orbit coupling, r²SCAN+rVV10 overbound by a mean 7% (0.9 eV). Removal energies haven't been checked against measurements, and aren't etch rates. They can jump by several eV between coverages, with how well the hole heals. Of about 1,600 whose remaining atoms another calculation also reached, a fifth were over 10% lower with the rest in its lowest known form. RPBE's removal energies can be far below the others'. In one test each on Si, TiN and HfO₂, relaxing the slabs in RPBE at its own volume raised them by 1, 5 and 19% (up to 0.65 eV), which closed under a fifth of that difference. A second search, twice as hard and from another seed, ended over 0.05 eV a cell above or below the first in 3 of 78 plain overlayers, and in 33 of 76 rebuilt layers. Those 33 differed by a median 3% of the mean reaction energy (0.04 eV), and four by over 10%. On the same structures and one k-point, VASP differed from our DFT code by a mean 0.7% in both 173 reaction energies (0.01 eV) and 100 removal energies (0.03 eV). Lower structures can still have been missed. A rebuilt layer's shift of levels depends on the structure that its search ended in, which all the methods share. In 76 such layers a second search moved it by a mean 22% (0.24 eV) in r²SCAN+rVV10, and by up to 2 eV, with a change of sign. It moved 78 plain overlayers' shifts by a mean 4%, and seven of those by 0.05 to 0.5 eV.", "lowest_structure_in_r²SCAN+rVV10": "Back bonds broken in the cell: 12 (4 of them to the starting surface's bridging OH, NHₓ or F). Added atoms that lie beneath a neighbour, other than H on N, O or a halogen: 1. Atoms other than H, N, O, S and halogens that lie over 1.2 Å from the starting places that they best match: 3 Si (up to 4.9 Å; 2 lifted by over 1.5 Å, and at most 3.6). Still whole: 0 of the 8 HF. New bonds among the surface's own atoms: 1 Si–O. Formed, and still on the surface: 2 NH₃.", "reaction_energies_eV (negative is downhill)": [{"reaction": "HF(g) → HF(surface, split or whole)", "methods_on_its_sign": "they agree", "mean_from_6_to_8_in_the_cell": {"r²SCAN+rVV10": -1.39, "RPBE": -1.26, "rev-vdW-DF2": -1.28}}], "taking_off_an_atom": {"about": "The energy to take one atom of the surface into the gas, alone or with ligands from within 5 Å. PET-MAD-S ranked up to 12 unlike atoms that have enough within that reach, mostly with only their own and the nearest others, and DFT relaxed what the easiest of those left behind. That had no further search, so each value is an upper bound on its reaction's energy in this cell. A lone atom was taken from a modified site. Bonds and moves are net changes, since a like atom can drop into the hole. Only these products were tried.", "from_this_surface": [{"leaves_as": "SiF₄(g)", "its_unpaired_electrons_in_r²SCAN+rVV10": 0, "energy_eV": {"rev-vdW-DF2": 1.92, "HSE06": 1.72}, "methods_on_the_sign": "they agree", "bonds_cut": {"Si–N": 1, "Si–O": 1, "Si–F": 2}, "net_bonds_gained_by_the_rest": {"Si–N": 2, "O–H": 1, "N–H": -1}, "its_ligands": "It had 2 of its 4 ligands, and took 2 from other atoms.", "atoms_tried": 6, "largest_move_of_the_rest_Å": 2.17}, {"leaves_as": "NH₃(g)", "its_unpaired_electrons_in_r²SCAN+rVV10": 0, "energy_eV": {"r²SCAN+rVV10": 0.6, "RPBE": 0.26, "rev-vdW-DF2": 0.57, "HSE06": 0.44}, "methods_on_the_sign": "they agree", "its_ligands": "It had 3 of its 3 ligands already.", "atoms_tried": 8, "largest_move_of_the_rest_Å": 1.21}, {"leaves_as": "H₂O(g)", "its_unpaired_electrons_in_r²SCAN+rVV10": 0, "energy_eV": {"RPBE": 0.36, "rev-vdW-DF2": 1.11, "HSE06": 0.8}, "methods_on_the_sign": "they agree", "bonds_cut": {"Si–O": 1, "N–H": 1}, "net_bonds_gained_by_the_rest": {"Si–N": 1}, "its_ligands": "It had 1 of its 2 ligands, and took 1 from other atoms.", "atoms_tried": 5, "largest_move_of_the_rest_Å": 5.35}]}, "the_modified_layer": {"about": "All in r²SCAN+rVV10, as means over each group. For the surface's own atoms, two numbers are the values before and after the modification. Bonds are judged by distance. A back bond joins two of the starting surface's atoms, other than H and terminal groups, and counts as broken once it's 25% longer or another atom has gone into it. ICOHP (more negative for a stronger covalent bond, and not a bond energy) and the bond order ICOBI come from our DFT code's own, still provisional projection, and compare only between bonds of the same elements. Bader's charges are left out where their basins are in doubt. Löwdin's depend on the projection, and show only trends. The starting surface already has atoms like the added ones, so which count as added, here and in the structure, goes only by matching their places, and differs from the net change. That also counts any contact that has only slipped across our limit for a bond, with hardly a move.", "added_atoms": [{"atoms": "7 F, bonded to 1 Si", "height_over_those_Å": 0.85, "Bader_charge_e": -0.87, "Löwdin_charge_e": -0.48, "F–Si": {"length_Å": 1.585, "ICOHP_eV": -8.88, "ICOBI": 0.66}}, {"atoms": "1 F, bonded to 1 Si, with at least one of those over 0.6 Å above it", "height_over_those_Å": -0.77, "Bader_charge_e": -0.87, "Löwdin_charge_e": -0.47, "F–Si": {"length_Å": 1.59, "ICOHP_eV": -8.83, "ICOBI": 0.65}}, {"atoms": "8 H, bonded to 1 N", "height_over_those_Å": 0.37, "Bader_charge_e": 0.41, "Löwdin_charge_e": 0.33, "H–N": {"length_Å": 1.013, "ICOHP_eV": -9.01, "ICOBI": 0.85}}], "net_change_in_the_count_of_H_atoms, by_their_bonds_to_atoms_other_than_H": {"H on N": 10, "H on O": -2}, "lowest_and_highest_added_atom_over_the_starting_top_Å": [-5.09, 1.23], "mean_distance_to_the_nearest_like_added_atom_Å": {"F": 2.84, "H": 2.26}, "the_surface's_atoms": [{"atoms": "4 N, bonded to 1 H of the added atoms", "rise_Å": 0.16, "Bader_charge_e": [-2.4, -2.02], "change_of_Löwdin_charge_e": 0.06, "back_bonds_an_atom": {"before": 3.0, "kept": 2.0, "broken": 1.0}, "kept_back_bonds": {"to": "Si", "length_Å": [1.728, 1.701], "ICOHP_eV": [-8.23, -8.65], "ICOBI": [0.8, 0.831]}}, {"atoms": "1 N, bonded to 2 H of the added atoms", "rise_Å": -0.15, "Bader_charge_e": [-2.38, -1.62], "change_of_Löwdin_charge_e": 0.15, "back_bonds_an_atom": {"before": 3.0, "kept": 1.0, "broken": 2.0}, "kept_back_bonds": {"to": "Si", "length_Å": [1.755, 1.696], "ICOHP_eV": [-7.71, -8.87], "ICOBI": [0.77, 0.873]}}, {"atoms": "1 lifted N, bonded to 2 H of the added atoms", "rise_Å": 2.2, "Bader_charge_e": [-2.0, -1.11], "change_of_Löwdin_charge_e": 0.17, "back_bonds_an_atom": {"before": 2.0, "kept": 0.0, "broken": 2.0}}, {"atoms": "4 Si, bonded to 1 F of the added atoms", "rise_Å": 0.14, "Bader_charge_e": [3.27, 3.32], "change_of_Löwdin_charge_e": 0.13, "back_bonds_an_atom": {"before": 3.5, "kept": 2.5, "broken": 1.0}, "kept_back_bonds": {"to": "N, O", "length_Å": [1.68, 1.663], "ICOHP_eV": [-8.34, -8.8], "ICOBI": [0.754, 0.795]}}, {"atoms": "2 lifted Si, bonded to 2 F of the added atoms", "rise_Å": 3.34, "Bader_charge_e": [3.22, 3.35], "change_of_Löwdin_charge_e": 0.35, "back_bonds_an_atom": {"before": 3.5, "kept": 0.0, "broken": 3.5, "new": {"O": 0.5}}}], "broken_back_bonds_in_the_cell": 12, "held_by_hydrogen_bonds_alone": {"NH₃": 2}}, "levels_eV": {"about": "The edges are the highest filled and lowest empty levels on the mesh, from the vacuum over the top face. The whole slab's are often states of its untreated back, so the upper half's take only levels with a third or more of their weight above about the starting slab's middle, and can jump by 1 eV or more as a level crosses that share. They are a thin slab's, which may be surface states, and aren't the bulk's ionisation energy or electron affinity.", "edges": {"r²SCAN+rVV10": {"before": {"whole_slab": [-5.57, -1.13], "upper_half": [-5.91, -1.12]}, "after": {"whole_slab": [-5.74, -1.34], "upper_half": [-6.03, -1.11]}}, "HSE06": {"before": {"whole_slab": [-6.23, -1.02], "upper_half": [-6.58, -1.02]}, "after": {"whole_slab": [-6.42, -1.17], "upper_half": [-6.72, -1.03]}}}, "rise_of_the_vacuum_level_over_the_held_atoms'_potential": {"RPBE": 0.16, "rev-vdW-DF2": 0.15, "HSE06": 0.18}}, "other_structures": {"others_that_r²SCAN+rVV10_relaxed_to_within_0.01_to_0.2_eV_a_cell": 2, "some_with_other_sites_or_bonds (which needn't be the next lowest)": [{"r²SCAN+rVV10_energy_above_this_one_eV_a_cell": 0.6, "added_atoms": "8 F bonded to 1 Si; 8 H bonded to 1 N. Broken bonds of the surface's own: 7."}]}, "structure": {"about": "Relaxed in r²SCAN+rVV10, in Cartesian Å, and without its 35 deepest atoms.", "cell": [[10.922, 0.0, 0.0], [0.068, 10.791, 0.0], [0.0, 0.0, 31.0]], "added": ["F 5.04 3.87 14.96", "F 4.58 6.38 14.91", "F 8.13 3.48 14.74", "H 3.62 8.65 14.65", "H 4.19 9.86 13.71", "F 8.95 4.46 12.56", "F 0.35 1.60 12.29", "F 2.81 0.28 11.79", "F 1.68 4.31 11.76", "H 1.89 2.74 10.70", "H 8.67 4.69 10.51", "H 10.85 6.13 10.48", "H 5.76 6.19 10.25", "F 6.07 4.09 10.14", "H 9.22 4.42 8.98", "H 1.21 4.63 8.64"], "others": ["H 6.61 0.64 14.23", "Si 5.03 5.15 14.04", "H 9.27 7.43 14.00", "N 3.56 9.06 13.72", "H 2.63 9.43 13.59", "N 6.62 5.34 13.49", "Si 7.64 4.00 13.33", "N 6.54 0.31 13.28", "H 6.76 10.10 13.20", "N 9.39 7.46 13.00", "H 6.85 6.16 12.93", "O 3.94 4.92 12.89", "H 10.21 8.02 12.80", "H 9.60 6.51 12.70", "H 2.89 7.37 12.61", "O 6.93 2.80 12.55", "H 8.13 8.19 12.28", "Si 7.24 1.26 12.07", "O 0.87 8.91 12.03", "O 7.31 8.72 11.98", "H 4.34 8.64 11.91", "O 8.84 1.18 11.89", "N 2.41 6.85 11.88", "H 4.89 2.34 11.85", "Si 2.94 5.28 11.67", "H 0.55 9.72 11.60", "Si 10.24 1.32 11.13", "N 4.24 2.44 11.09", "N 4.76 8.54 10.99", "Si 1.49 7.89 10.90", "Si 6.41 8.37 10.68", "O 6.56 1.02 10.64", "Si 3.29 1.13 10.53", "O 10.75 10.74 10.37", "O 3.64 4.95 10.23", "N 6.60 6.74 10.18", "N 0.33 6.95 10.04", "O 10.31 2.45 9.97", "Si 4.57 3.63 9.93", "N 2.01 2.08 9.93", "N 2.32 8.79 9.70", "N 8.82 5.11 9.60", "Si 3.98 9.12 9.60", "N 4.18 0.07 9.52", "Si 5.89 0.28 9.36", "N 6.58 9.46 9.32", "Si 7.82 6.37 9.09", "N 8.70 7.87 9.07", "Si 0.69 2.36 8.91", "Si 10.33 7.56 8.74", "Si 10.48 10.58 8.72", "N 8.82 10.71 8.55", "O 4.46 3.09 8.41", "Si 7.95 9.20 8.32", "N 0.08 9.03 8.22", "O 4.40 8.33 8.17", "N 0.76 3.88 8.13", "Si 1.75 8.74 8.08", "N 6.32 1.14 7.92", "N 0.44 1.00 7.89", "O 4.77 5.84 7.50", "O 10.29 6.58 7.42", "N 7.50 6.30 7.38", "N 2.09 7.21 7.37", "Si 5.54 2.55 7.30", "Si 7.80 0.53 7.26", "O 2.39 9.96 7.22", "Si 3.83 7.16 7.20", "N 6.66 3.82 6.97", "Si 6.16 5.46 6.72", "N 7.68 9.65 6.61", "Si 1.46 0.43 6.60", "Si 0.16 4.26 6.59", "Si 9.00 6.09 6.55", "N 9.36 4.45 6.44", "N 8.50 1.68 6.30", "Si 8.11 3.36 6.13", "O 2.59 1.44 6.07", "O 4.87 2.33 5.83", "Si 1.85 6.82 5.67"]}, "run_times": ["r²SCAN+rVV10 relaxation of the starting surface in our DFT code, with other functionals' single points (115 atoms): 986 s on 16 vCPUs (Intel Xeon).", "r²SCAN+rVV10 relaxations of a gas in our DFT code, with other functionals' single points, 4 runs (2 to 5 atoms): 56 to 1,851 s each on 8 vCPUs (AMD EPYC).", "r²SCAN+rVV10 relaxations with the treatment undone, in our DFT code (115 atoms): 775 s on 16 vCPUs (Intel Xeon 6975P-C).", "HSE06 single points in our DFT code, from r²SCAN+rVV10's states, 2 runs (115 to 131 atoms): 30 to 95 s each on one H100.", "basin hopping on the learned potentials PET-MAD-XS and PET-MAD-S (1.6), 4 runs (131 atoms): 3,644 to 6,878 s each on 16 vCPUs (AMD EPYC, Intel Xeon).", "random changes to structures, with no calculation, 2 runs: 8 to 9 s each on 4 vCPUs (AMD EPYC).", "relaxations with a learned potential, and not DFT, 4 runs (131 atoms): 5 to 48 s each on one shared H100.", "r²SCAN+rVV10 relaxations of a coverage's candidates in our DFT code, with other functionals' single points, 2 runs (131 atoms): 1,128 to 1,568 s each on 16 vCPUs (AMD EPYC, Intel Xeon 6975P-C).", "r²SCAN+rVV10 relaxations of the surfaces that products leave behind, in our DFT code, with other functionals' single points (126 atoms): 2,344 s on 16 vCPUs (Intel Xeon 6975P-C)."]}